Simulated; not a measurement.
{"reaction": "BH2(NMe2) → BH2 + NMe2", "what": "Loss of NMe2 from (dimethylamino)borane as a radical, in the gas", "ligands": {"NMe2": "dimethylamido"}, "about": "Each species is calculated as one uncharged molecule in vacuum, in its lowest form found, whatever its form in a real solid, liquid or vapour. Molecules are chosen to fill series, and some have never been made.", "series": ["Loss of NMe2 from MH2(NMe2) as a radical, in the gas", "Loss of X from BH2X as a radical, in the gas", "Loss of NMe2 from B(NMe2)Z2 as a radical, in the gas", "Loss of NMe2 from B(NMe2)ₙH₃₋ₙ as a radical, in the gas"], "method": {"program": "The DFT code, in Gaussian basis sets, with all electrons and scalar relativity (X2C).", "structures": "Shapes, conformers and spins were searched with the learned potential OrbMol-v2. The lowest few of each spin were then relaxed in PBE0-D3(BJ), which also gave the harmonic vibrations. That used x2c-TZVPPall on C and H, and the energies' basis on other atoms.", "energies": "Single points on those structures, each with a search for lower electronic states, in x2c-TZVPPall (quadruple zeta from K on) with added diffuse functions, and with no counterpoise correction. Open shells are unrestricted, and so is a singlet where that lowers it. Each species has the spin that is lowest in ωB97M-V, which is the main method. ωB97M(2) is a double hybrid.", "CCSD(T)": "On restricted Hartree–Fock orbitals, in x2c-TZVPPall, plus MP2's change on going to x2c-QZVPPall with added diffuse functions. Hf to Hg instead have cc-pwCVTZ-PP and cc-pwCVQZ-PP, with core potentials. The valence is correlated, with any shells just under it, and the rest is frozen. It isn't extrapolated to a complete basis.", "thermal_terms": "An ideal gas at 1 bar, of rigid rotors with PBE0-D3(BJ)'s unscaled harmonic vibrations. The entropy of modes under about 100 cm⁻¹ is damped by Grimme's formula. Only one conformer counts, so entropies and free energies of floppy molecules are rough. All the methods share these terms, and the spin–orbit shift.", "charges_and_bond_orders": "Intrinsic charges and spin populations come from the DFT code's own form of intrinsic atomic orbitals, and bond orders are Wiberg–Mayer indices in similar orbitals.", "spin_orbit_coupling": "Only degenerate radicals' first-order lowering is counted, from their PBE0 orbitals, or for a free atom from the DFT code's built-in PBE atom."}, "check_against_measurements": "This reaction counts as unchecked, as the check had too few cases like it. On 36 measured main-group bond enthalpies (nearly all to H, halogens or alkyls, and none of them to Ga or In), ωB97M-V is off by a mean of 10 kJ/mol (3.1%), and passes the marks that were set beforehand.", "check_of_the_search": "Of 139 random reactions that were searched again, with 2.5 times the effort and other random starts, 0 of 263 species and 2 of 32 saddles came out over 4 kJ/mol lower. The largest fall in a barrier was 41 kJ/mol (13%). The reaction enthalpies moved by a mean of 0.1 kJ/mol (0.04%). That leaves out 1 whose repeat hadn't ended.", "products_less_reactants": {"enthalpy_at_298_K_kJ_per_mol": {"ωB97M-V": 559.2, "PBE0-D3(BJ)": 542.0, "r²SCAN-D4": 523.4, "ωB97M(2)": 561.6, "CCSD(T)": 553.9}, "agreement": "The 5 values agree on its sign. They span 38 kJ/mol, or 7% of ωB97M-V's.", "its_parts_kJ_per_mol": {"ωB97M-V electronic energy": 585.7, "spin–orbit shift": 0.0, "PBE0-D3(BJ) zero-point energy": -34.9, "heating to 298 K": 8.4}, "PBE0-D3(BJ)_entropy_at_298_K_J_per_mol_K": 184, "ωB97M-V_Gibbs_energy_at_1_bar_kJ_per_mol": {"298 K": 504, "500 K": 467, "700 K": 431}, "D3(BJ)_dispersion's_part_of_PBE0's_value_kJ_per_mol": 5.7}, "the_broken_bond_in_PBE0-D3(BJ)": {"ligand": "NMe2", "distances_Å": {"B–N": 1.384}, "bond_order": 1.45, "relaxed_force_constant_N_per_m": 692, "ligand's_intrinsic_charge_e": 0.03, "ligand's_Bader_charge_e": -0.69, "electronic_energy_to_part_the_unrelaxed_fragments_kJ_per_mol": 571, "their_relaxation_afterwards_kJ_per_mol": {"the rest": -2, "the ligand": -2}}, "ceilings_on_the_rate": {"method": "A rough ceiling, as no path was searched: the equilibrium constant, times the rate at which the two products would rejoin if every collision of hard spheres 5 Å across did so, and at most kT/h. A barrier to rejoining, a change of spin or the need to line up makes the real rate lower, perhaps by powers of ten. It's the forward rate alone, in the high-pressure limit, so a small molecule at a reactor's pressure can be far slower, and a surface far faster. The rates aren't checked against measurements, and an error of 10 kJ/mol changes one 8-fold at 300 °C. The methods share their entropies, whose error can be tenfold too, and isn't in the spread.", "200 °C": {"log10_of_the_rate_per_s": {"ωB97M-V": -42.1, "PBE0-D3(BJ)": -40.2, "r²SCAN-D4": -38.1, "ωB97M(2)": -42.3, "CCSD(T)": -41.5}, "spread_across_methods_in_powers_of_ten": 4.2, "in_ωB97M-V": {"set_by": "the products' parting", "ΔH_kJ_per_mol": 561, "log10_of_the_prefactor_of_exp(−ΔH/RT)_per_s": 19.9}}, "300 °C": {"log10_of_the_rate_per_s": {"ωB97M-V": -31.3, "PBE0-D3(BJ)": -29.8, "r²SCAN-D4": -28.1, "ωB97M(2)": -31.5, "CCSD(T)": -30.8}, "spread_across_methods_in_powers_of_ten": 3.5, "in_ωB97M-V": {"set_by": "the products' parting", "ΔH_kJ_per_mol": 561, "log10_of_the_prefactor_of_exp(−ΔH/RT)_per_s": 19.8}}, "400 °C": {"log10_of_the_rate_per_s": {"ωB97M-V": -23.8, "PBE0-D3(BJ)": -22.4, "r²SCAN-D4": -21.0, "ωB97M(2)": -24.0, "CCSD(T)": -23.4}, "spread_across_methods_in_powers_of_ten": 3.0, "in_ωB97M-V": {"set_by": "the products' parting", "ΔH_kJ_per_mol": 561, "log10_of_the_prefactor_of_exp(−ΔH/RT)_per_s": 19.8}}}, "species": [{"species": "BH2(NMe2)", "name": "(dimethylamino)borane", "formula": "C2H8BN", "spin": "singlet", "starts_relaxed": {"by the learned potential": 24, "by DFT, until clearly higher": 1}, "in_PBE0-D3(BJ)": {"bonds_to_the_centre": [{"ligand": "H", "count": 2, "distances_Å": {"B–H": 1.197}, "bond_order": 0.98, "relaxed_force_constant_N_per_m": 369, "ligand's_intrinsic_charge_e": 0.01}, {"ligand": "NMe2", "count": 1, "distances_Å": {"B–N": 1.384}, "bond_order": 1.45, "relaxed_force_constant_N_per_m": 692, "ligand's_intrinsic_charge_e": 0.03}], "angles_degrees": {"H–B–H": [122], "H–B–N": [119]}, "centre's_charge_e": {"intrinsic": -0.04, "Bader": 1.97}, "dipole_moment_D": 1.97, "highest_filled_level_eV": -7.44, "orbital_gap_eV": 7.25, "zero_point_energy_kJ_per_mol": 275.4, "entropy_at_298_K_J_per_mol_K": 289, "strongest_harmonic_infrared_bands_[cm⁻¹,km/mol]": [[1562, 76], [2567, 118], [2648, 147], [3021, 111], [3066, 63]], "atoms_Å": "B 0.000 0.000 0.000; H -0.900 -0.788 0.026; H 0.242 0.659 -0.969; C 0.583 -0.589 2.350; N 0.787 0.154 1.128; C 1.898 1.076 1.204; H -0.262 -1.264 2.235; H 0.385 0.087 3.189; H 1.473 -1.177 2.602; H 2.004 1.605 0.260; H 1.743 1.807 2.005; H 2.831 0.544 1.418"}}, {"species": "BH2", "name": "boron dihydride", "formula": "H2B", "spin": "doublet", "⟨S²⟩_in_ωB97M-V": 0.751, "starts_relaxed": {"by the learned potential": 8, "by DFT, until clearly higher": 3}, "in_PBE0-D3(BJ)": {"bonds_to_the_centre": [{"ligand": "H", "count": 2, "distances_Å": {"B–H": 1.191}, "bond_order": 1.0, "relaxed_force_constant_N_per_m": 385, "ligand's_intrinsic_charge_e": 0.03}], "angles_degrees": {"H–B–H": [129]}, "centre's_charge_e": {"intrinsic": -0.07, "Bader": 1.27}, "centre's_intrinsic_spin_population": 1.02, "dipole_moment_D": 0.5, "highest_filled_level_eV": -6.16, "orbital_gap_eV": 3.82, "zero_point_energy_kJ_per_mol": 37.8, "entropy_at_298_K_J_per_mol_K": 194, "strongest_harmonic_infrared_bands_[cm⁻¹,km/mol]": [[978, 8], [2583, 14], [2755, 93]], "atoms_Å": "B 0.000 0.000 0.000; H -1.164 -0.142 0.206; H 0.718 -0.601 -0.736"}}, {"species": "NMe2", "name": "dimethylaminyl radical", "formula": "C2H6N", "smiles": "C[N]C", "spin": "doublet", "⟨S²⟩_in_ωB97M-V": 0.754}], "run_times": ["search over shapes, conformers and spins, with the learned potential OrbMol-v2, 3 runs (3 to 12 atoms): 11 to 45 s each on 4 vCPUs (AMD EPYC).", "PBE0-D3(BJ) relaxations and vibrations, in the DFT code, 3 runs (3 to 12 atoms): 16 to 67 s each on 4 vCPUs (AMD EPYC).", "single points in four functionals, with PBE0's charges and bond orders, in the DFT code, 3 runs (3 to 12 atoms): 19 to 63 s each on 4 vCPUs (AMD EPYC).", "CCSD(T) in a triple-zeta basis, and MP2 in a quadruple-zeta one, in the DFT code, 2 runs (9 to 12 atoms): 28 to 39 s each on 8 vCPUs (AMD EPYC).", "CCSD(T) in a triple-zeta basis, and MP2 in a quadruple-zeta one, in the DFT code (3 atoms): 8 s on 4 vCPUs (AMD EPYC).", "PBE0-D3(BJ) single points of the two unrelaxed fragments, in the DFT code (3 atoms): 9 s on 4 vCPUs (AMD EPYC)."]}